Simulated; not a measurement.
{"formula": "LiNbO3", "space_group": "R-3c", "property": "Seebeck coefficient against doping and temperature", "of": {"carriers": "electrons"}, "method": {"name": "Boltzmann equation at a constant relaxation time, on r²SCAN's bands with spin–orbit coupling", "program": "The DFT code and BoltzTraP2 26.3.1"}, "notes": ["BoltzTraP2 interpolated the bands from 308 k-points that symmetry leaves distinct, and misses further points near the edges by about 2 meV.", "Each mass is that of one parabolic band with as many electrons and the same conductivity or Seebeck coefficient.", "The values without an axis are for grains of all orientations side by side.", "While one sign of carrier conducts, the coefficient depends on how the relaxation time changes with energy, and not on its length. The second set of values has scattering in proportion to the density of states, which in doped crystals missed measurements by more, nearly always falling short, and sometimes had the wrong sign.", "Doping only moves the Fermi level in the static crystal's bands, which is crude at 10²¹ per cm³. Phonon drag and polarons are left out, and whether the crystal can be so doped or so heated isn't calculated.", "The remaining notes are on the crystal's structure and ground state.", "The gap in r²SCAN is typically 20 to 30% too narrow, by our tests."], "caution": "Some of these results are doubtful; see the notes after them.", "values": {"net_doping_per_cm3": [1e+18, 1e+19, 1e+20, 1e+21], "seebeck_coefficient_microvolt_per_K": {"300 K": [-628, -431, -241, -87], "600 K": [-721, -523, -326, -142], "900 K": [-766, -567, -370, -177]}, "seebeck_coefficient_with_scattering_by_density_of_states_microvolt_per_K": {"300 K": [-557, -360, -177, -70], "600 K": [-670, -472, -280, -119], "900 K": [-729, -531, -335, -154]}, "seebeck_coefficient_by_axis_microvolt_per_K": {"a": {"300 K": [-628, -431, -241, -88], "600 K": [-722, -523, -327, -142], "900 K": [-766, -568, -371, -178]}, "c": {"300 K": [-628, -430, -241, -87], "600 K": [-720, -522, -325, -140], "900 K": [-764, -566, -368, -176]}}, "conductivity_over_relaxation_time_1e18_per_ohm_m_s": {"300 K": [0.043, 0.43, 4.2, 39], "600 K": [0.04, 0.4, 4.0, 38], "900 K": [0.038, 0.38, 3.8, 37]}, "conductivity_over_relaxation_time_by_axis_1e18_per_ohm_m_s": {"a": {"300 K": [0.037, 0.37, 3.6, 34], "600 K": [0.035, 0.35, 3.4, 33], "900 K": [0.033, 0.33, 3.3, 32]}, "c": {"300 K": [0.054, 0.54, 5.4, 50], "600 K": [0.051, 0.51, 5.1, 48], "900 K": [0.048, 0.48, 4.8, 46]}}, "fermi_level_above_the_conduction_band_bottom_eV": {"300 K": [-0.12, -0.06, 0.01, 0.12], "600 K": [-0.3, -0.18, -0.06, 0.1], "900 K": [-0.5, -0.32, -0.14, 0.07]}, "conductivity_mass_in_electron_masses": {"300 K": [0.66, 0.66, 0.67, 0.71], "600 K": [0.7, 0.7, 0.71, 0.74], "900 K": [0.74, 0.74, 0.74, 0.77]}, "seebeck_mass_in_electron_masses": {"300 K": [2.8, 2.8, 2.9, 3.1], "600 K": [2.9, 2.9, 2.9, 2.8], "900 K": [2.7, 2.7, 2.7, 2.6]}, "highest_power_factor_over_relaxation_time_1e10_W_per_m_K2_s": {"300 K": 34, "600 K": 77, "900 K": 120}, "doping_at_that_power_factor_per_cm3": {"300 K": 5e+20, "600 K": 8e+20, "900 K": 1e+21}, "seebeck_coefficient_at_that_power_factor_microvolt_per_K": {"300 K": -129, "600 K": -159, "900 K": -177}, "gap_of_these_bands_eV": 2.97}, "structure": {"cell": {"a": 5.185, "c": 13.688}, "sites": [["Li", "6a", 0, 0, 0.25], ["Nb", "6b", 0, 0, 0], ["O", "18e", 0.3784, 0, 0.25]], "relaxed_in": "r²SCAN", "starting_structure": "a calculated one from the Materials Project"}, "ground_state": {"method": "r²SCAN", "program": "dft", "energy_above_hull_meV_per_atom": 32, "magnetic_order": "none"}, "notes_on_the_results": {"notes": ["The bands have a gap of 2.97 eV, against a gap of 2.97 eV without spin–orbit coupling.", "Within 0.3 eV of their bottom, the conduction bands have minima at the zone-boundary point k = (0, 0.5, 1) (3 valleys), at Γ (one valley, 0.02 eV higher), at Γ (one valley, 0.07 eV higher) and at Γ (one valley, 0.22 eV higher). Here k is in the reciprocal axes of the conventional cell. Valleys with a barrier of under 15 meV between them count as one.", "The highest power factor is sought among the dopings of 10¹⁷ to 10²¹ per cm³ that give the coefficient the carriers' own sign, and leave the Fermi level within 0.5 eV of the gap. At 900 K it is still rising at one of those limits.", "The remaining notes are on the crystal's structure and ground state.", "The crystal lies 32 meV per atom above another structure of this formula, a measured one (COD 2101175) in space group R3c."], "on_the_method": {"known_error": "In our only tests with gaps over 1 eV in r²SCAN, on three oxides and TiCoSb, whose gaps reach 2.2 eV, it fell short of all 14 measured coefficients, typically by a third."}}, "run_times": {"this_property": ["r²SCAN+SOC single point with band energies, 3 runs (10 atoms, 108 k-points): from 7 s (bands at 44 k-points) to 12 s (bands at 143 k-points) on 16 vCPUs, summing to 30 s.", "BoltzTraP2, band interpolation and Boltzmann transport (10 atoms, 11 bands, 308 irreducible k-points): 6 s on 4 vCPUs (AMD EPYC).", "BoltzTraP2, band interpolation and search for valleys (10 atoms, 11 bands, 308 irreducible k-points): 3 s on 4 vCPUs (AMD EPYC).", "Together these used 8.6 vCPU-minutes."]}}